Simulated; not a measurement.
{"formula": "La4CoPdI2", "space_group": "P2/m", "property": "relaxed structure and formation energy", "method": {"name": "r²SCAN+rVV10", "program": "dft", "known_error": "On compounds with a large volume per atom in our tests, it missed measured formation enthalpies by 0.06 eV per atom and volumes by 1.7% on average. Its competing phases and elements may have used any of our builds. Put on one zero, their energies agreed within 0.13 meV per atom in nine of ten, but about one magnetic run in fifty ended in another state."}, "notes": ["A learned potential took the relaxation's first steps, and DFT finished it. No distortion of lower symmetry was looked for, except any that an order of spins or orbitals brings, so the crystal may be unstable against one.", "The values with spin–orbit coupling rest on a further run, with no atom moved. All the others leave it out.", "The hull is built from a list of measured and predicted phases of these elements, in the same method. Most of those were relaxed by a learned potential and then loosely by DFT, which in a few left the potential's cell as it was.", "In our tests the cohesive energies of 22 transition metals missed by 0.4 eV per atom on average, and a compound carries its elements' errors in proportion.", "The states at the Fermi level are averaged over about 0.1 eV.", "A label such as La1 counts that element's sites, in the structure's order.", "Our list of phases has no other structure of this formula, so none was compared."], "values": {"formation_energy_eV_per_atom": -0.888, "energy_above_hull_meV_per_atom": 0, "cohesive_energy_eV_per_atom": 4.55, "band_gap_eV": 0.0, "states_at_fermi_level_per_eV_per_atom": 0.61, "unenhanced_sommerfeld_coefficient_mJ_per_K2_per_mol_of_atoms": 1.43, "density_g_per_cm3": 6.46, "volume_Å3_per_atom": 31.32, "magnetic_order": "none", "formation_energy_with_spin_orbit_eV_per_atom": -0.881, "band_gap_with_spin_orbit_eV": 0.0, "states_at_fermi_level_with_spin_orbit_per_eV_per_atom": 0.61, "dimensions_of_bonding": 3, "is_polar": false, "nearest_neighbours_Å": {"La–Co": 2.58, "La–Pd": 2.83, "La–I": 3.43}, "neighbours": {"La1": "1 Co at 2.58 Å, 2 Pd at 3.00 Å, 3 I (2 at 3.50 and 1 at 3.65 Å) and 4 La (2 at 3.81 and 2 at 3.96 Å)", "La2": "1 Pd at 2.83 Å, 2 Co at 2.90 Å, 3 I (1 at 3.43 and 2 at 3.55 Å) and 5 La (2 at 3.81, 1 at 3.89 and 2 at 3.96 Å)", "Co": "6 La (2 at 2.58 and 4 at 2.90 Å, the nearest two 180° apart) [octahedron, uneven bonds, angles 84 to 96°]", "Pd": "6 La (2 at 2.83 and 4 at 3.00 Å) [octahedron, angles 81 to 99°]", "I1": "6 La (2 at 3.43 and 4 at 3.50 Å)", "I2": "6 La (4 at 3.55 and 2 at 3.65 Å) [ILa₆ octahedron, angles 74 to 106°]"}, "lowest_mixture_of_other_formulas": [{"formula": "La3CoI3", "space_group": "P2_1/m", "share_of_atoms": 0.525, "formation_energy_eV_per_atom": -1.146, "structure_is_from": "Alexandria"}, {"formula": "La7Pd3", "space_group": "P6_3mc", "share_of_atoms": 0.25, "formation_energy_eV_per_atom": -0.515, "structure_is_from": "the Materials Project"}, {"formula": "La2Co2I", "space_group": "P6_3/mmc", "share_of_atoms": 0.125, "formation_energy_eV_per_atom": -0.602, "structure_is_from": "the Materials Project"}, {"formula": "LaPd", "space_group": "Cmcm", "share_of_atoms": 0.1, "formation_energy_eV_per_atom": -0.822, "structure_is_from": "the Materials Project"}], "energy_above_that_mixture_meV_per_atom": -1}, "structure": {"cell": {"a": 7.187, "b": 4.299, "c": 8.412, "beta": 105.4}, "sites": [["La", "2m", 0.2382, 0, 0.8175], ["La", "2n", 0.2266, 0.5, 0.1884], ["Co", "1a", 0, 0, 0], ["Pd", "1e", 0.5, 0.5, 0], ["I", "1f", 0, 0.5, 0.5], ["I", "1g", 0.5, 0, 0.5]], "relaxed_in": "r²SCAN+rVV10", "before_relaxation": {"source": "a calculated one from the Alexandria database", "space_group": "P2/m", "cell": {"a": 7.364, "b": 4.234, "c": 8.581, "beta": 106.32}, "sites": [["La", "2m", 0.2516, 0, 0.8145], ["La", "2n", 0.215, 0.5, 0.1847], ["Co", "1a", 0, 0, 0], ["Pd", "1e", 0.5, 0.5, 0], ["I", "1f", 0, 0.5, 0.5], ["I", "1g", 0.5, 0, 0.5]]}}, "notes_on_the_results": {"notes": ["Through its 3 I, each La shares edges with 3 La, and corners with 9 La (La–I–La 70 to 180°). That count leaves out Co and Pd.", "The formation energy is relative to double hcp La, ferromagnetic fcc Co (lower in r²SCAN+rVV10 than its usual form), fcc Pd (ferromagnetic in r²SCAN+rVV10, unlike the real metal; the moments lower that metal by about 10 meV per Pd atom) and solid I₂.", "No lower state came from starting with parallel or opposed spins. The first, coarse run had moments, which died in the relaxation."]}, "run_times": {"relaxation_and_ground_state": ["The learned potential PET-OMat, first guess at the structure, which DFT may not use (8 atoms): 12 s on 4 vCPUs (AMD EPYC).", "r²SCAN+rVV10 single point, 4 runs (8 atoms): from 8 s (140 k-points, light settings) to 15 s (36 k-points, spin-polarised) on 4 vCPUs (AMD EPYC), summing to 40 s.", "r²SCAN+rVV10 single point, 8 runs: from 7 s (8 atoms, 140 k-points, spin-polarised, light settings) to 46 s (16 atoms, 72 k-points, spin-polarised, light settings) on 16 vCPUs, summing to 2.4 min.", "r²SCAN+rVV10 relaxation, 2 runs (8 atoms, 160 k-points, spin-polarised, 7 steps): 22 to 82 s each on 16 vCPUs.", "r²SCAN+rVV10 single point with band energies (8 atoms, 180 k-points, bands at 255 k-points): 10 s on 16 vCPUs (AMD EPYC).", "r²SCAN+rVV10 single point with density of states (8 atoms, 72 k-points, 576-point k-mesh for the density of states): 7 s on 16 vCPUs (AMD EPYC).", "r²SCAN+rVV10+SOC single point with density of states (8 atoms, 72 k-points, 576-point k-mesh for the density of states): 29 s on 16 vCPUs (AMD EPYC).", "Together these used 82 vCPU-minutes."]}}